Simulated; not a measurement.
{"formula": "AgFeF4", "space_group": "Pmna", "property": "phonon spectrum", "method": {"name": "harmonic phonons by finite displacements in r²SCAN+U", "program": "Our DFT code for the forces and phonopy 4.13 for the interpolation, with our own scripts for the force constants and sums", "known_error": "In our tests of r²SCAN, 11 of 136 crystals with a measured structure had an imaginary mode, and in 7 crystals whose lowest mode was at 20i to 73i cm⁻¹, VASP's lay within 9 cm⁻¹ of it."}, "notes": ["The force constants are from frozen waves at 8 distinct wavevectors, on a superlattice that is at least 10 Å across.", "The LO–TO splitting is from Born charges and ε∞ found by perturbation theory in our DFT code with PBEsol+U, on the crystal as relaxed in PBEsol+U, with a U of 3.5 eV on Fe, so the longitudinal modes and the highest frequency are less sure than the rest.", "The optical frequencies at Γ are without the shift of the longitudinal modes.", "The zone's boundary is listed only where a wave doubles the cell.", "The dispersion's lines are in the reciprocal axes of the conventional cell, and run from Γ up to the wave that doubles the primitive cell. A point with * is interpolated, which is least sure for the lowest branches, and can make a real mode imaginary. At ζ = 0 the longitudinal modes have their shift for that direction.", "A negative frequency is an imaginary one.", "Wavevectors q are in the reciprocal axes of the conventional cell.", "The remaining notes are on the crystal's structure and ground state.", "In our tests on five chlorides and bromides, the gap in r²SCAN with a U was up to 1.5 eV too narrow. We have tested no fluoride, whose gap may be several eV too narrow.", "r²SCAN+U can choose the wrong magnetic order, or give one to a crystal that really has none."], "caution": "Some of these results are doubtful; see the notes after them.", "structure": {"cell": {"a": 5.394, "b": 5.821, "c": 5.167}, "sites": [["Ag", "2a", 0, 0, 0], ["Fe", "2c", 0.5, 0.5, 0], ["F", "4g", 0.25, 0.3941, 0.25], ["F", "4h", 0, 0.2029, 0.6435]], "relaxed_in": "r²SCAN+U (U = 2.5 eV on Fe)", "starting_structure": "a calculated one from the Open Quantum Materials Database"}, "values": {"has_imaginary_modes": true, "most_imaginary_frequency_cm-1": -62, "most_imaginary_at": "Γ", "highest_frequency_cm-1": 625, "optical_frequencies_at_gamma_cm-1": [-62, -51, 9, 33, 44, 99, 99, 118, 123, 124, 130, 169, 172, 178, 204, 209, 224, 230, 265, 270, 282, 284, 295, 349, 379, 412, 426, 454, 484, 515, 538, 553, 591], "highest_longitudinal_frequency_at_gamma_cm-1": 624, "frequencies_at_zone_boundary_cm-1": {"q = (0, 1/2, 0)": [-61, -46, -29, 15, 31, 53, 75, 93, 94, 94, 103, 130, 140, 151, 157, 178, 187, 206, 213, 219, 228, 258, 261, 264, 271, 293, 349, 388, 412, 438, 454, 486, 530, 538, 596, 625], "q = (0, 0, 1/2)": [-28, -28, 32, 32, 61, 61, 77, 77, 94, 94, 110, 110, 134, 134, 174, 174, 218, 218, 238, 238, 254, 254, 273, 273, 275, 275, 333, 333, 438, 438, 463, 463, 550, 550, 598, 598], "q = (0, 1/2, 1/2)": [-28, -28, 30, 30, 68, 68, 78, 78, 90, 90, 94, 94, 131, 131, 170, 170, 204, 204, 238, 238, 272, 272, 273, 273, 281, 281, 340, 340, 438, 438, 447, 447, 561, 561, 591, 591], "q = (1/2, 1/2, 1/2)": [-16, -16, 28, 28, 45, 45, 100, 100, 124, 124, 134, 134, 135, 135, 153, 153, 158, 158, 193, 193, 254, 254, 286, 286, 302, 302, 375, 375, 429, 429, 469, 469, 557, 557, 563, 563], "q = (1/2, 1/2, 0)": [-9, -9, 34, 34, 72, 72, 79, 79, 113, 113, 123, 123, 164, 164, 188, 188, 194, 194, 230, 230, 242, 242, 267, 267, 290, 290, 318, 318, 449, 449, 454, 454, 562, 562, 588, 588], "q = (1/2, 0, 1/2)": [-6, -6, 41, 41, 66, 66, 96, 96, 98, 98, 128, 128, 145, 145, 158, 158, 170, 170, 229, 229, 232, 232, 268, 268, 291, 291, 378, 378, 443, 443, 467, 467, 546, 546, 568, 568], "q = (1/2, 0, 0)": [20, 20, 25, 25, 44, 44, 77, 77, 99, 99, 140, 140, 158, 158, 181, 181, 193, 193, 228, 228, 266, 266, 272, 272, 293, 293, 321, 321, 453, 453, 461, 461, 544, 544, 585, 585]}, "dispersion_cm-1": {"(ζ, 0, 0)": {"ζ = 0": [-62, 0, 0, 0, 9, 23, 33, 44, 99, 107, 118, 123, 124, 129, 169, 172, 204, 209, 224, 230, 242, 265, 270, 282, 284, 295, 349, 379, 412, 426, 484, 515, 538, 544, 553, 591], "ζ = 1/4*": [-33, 15, 20, 30, 30, 48, 51, 84, 89, 95, 118, 137, 139, 156, 162, 172, 199, 209, 223, 230, 259, 263, 268, 280, 285, 292, 330, 358, 427, 438, 475, 491, 539, 550, 565, 591], "ζ = 1/2": [20, 20, 25, 25, 44, 44, 77, 77, 99, 99, 140, 140, 158, 158, 181, 181, 193, 193, 228, 228, 266, 266, 272, 272, 293, 293, 321, 321, 453, 453, 461, 461, 544, 544, 585, 585]}, "(0, ζ, 0)": {"ζ = 0": [-62, -51, 0, 0, 0, 9, 33, 59, 99, 117, 118, 123, 124, 129, 169, 172, 178, 204, 209, 224, 231, 265, 270, 282, 284, 295, 349, 395, 412, 426, 454, 484, 515, 538, 591, 624], "ζ = 1/4*": [-61, -49, -19, 12, 30, 47, 48, 75, 96, 106, 112, 128, 133, 134, 164, 178, 178, 205, 213, 221, 232, 264, 268, 271, 275, 292, 349, 391, 412, 433, 454, 485, 528, 534, 594, 624], "ζ = 1/2": [-61, -46, -29, 15, 31, 53, 75, 93, 94, 94, 103, 130, 140, 151, 157, 178, 187, 206, 213, 219, 228, 258, 261, 264, 271, 293, 349, 388, 412, 438, 454, 486, 530, 538, 596, 625]}, "(0, 0, ζ)": {"ζ = 0": [-62, -51, 0, 0, 0, 9, 38, 44, 99, 99, 119, 124, 125, 129, 169, 172, 178, 209, 224, 230, 241, 265, 270, 284, 295, 295, 349, 379, 412, 426, 454, 515, 523, 553, 591, 591], "ζ = 1/4*": [-40, -26, 15, 31, 35, 56, 58, 85, 88, 91, 95, 112, 129, 131, 160, 187, 203, 211, 230, 239, 252, 256, 262, 266, 284, 312, 324, 365, 422, 438, 450, 489, 544, 550, 592, 596], "ζ = 1/2": [-28, -28, 32, 32, 61, 61, 77, 77, 94, 94, 110, 110, 134, 134, 174, 174, 218, 218, 238, 238, 254, 254, 273, 273, 275, 275, 333, 333, 438, 438, 463, 463, 550, 550, 598, 598]}}, "density_of_states": {"bin_width_cm-1": 40, "percent_of_modes": [7, 8, 10, 11, 7, 8, 10, 7, 3, 2, 3, 7, 0, 5, 6, 0], "percent_imaginary": 4.6}, "mean_frequency_cm-1": null, "zero_point_energy_meV_per_atom": null, "vibrational_entropy_J_per_K_mol_atoms": null, "isochoric_heat_capacity_J_per_K_mol_atoms": null}, "ground_state": {"method": "r²SCAN+U", "program": "our DFT code", "energy_above_hull_meV_per_atom": 28, "magnetic_order": "antiferromagnetic"}, "notes_on_the_results": {"notes": ["There are imaginary modes at 7 of the 8 wavevectors that were calculated. The lowest calculated mode is 62i cm⁻¹ at Γ. It has 100% of its kinetic energy on F. F moves furthest. So the crystal would distort at 0 K, unless zero-point motion prevents it. Heat can make such a structure stable, which harmonic phonons can't show.", "The sums over the modes don't count as values, since they need every mode to be real. With every imaginary mode, which is 4.6% of all, taken as a real one of the same size, the sums over the zone give a mean frequency of 241 cm⁻¹, a zero-point energy of 44.7 meV per atom, and at 298 K an entropy of 32.2 and a heat capacity of 21.6 J/(K·mol of atoms). The lowest gap in the spectrum runs from 395 to 412 cm⁻¹.", "The forces are those of its calculated antiferromagnetic order at 0 K."]}, "run_times": {"this_property": ["Our DFT code, r²SCAN+U single point, 56 runs (spin-polarised): from 7 s (12 atoms, 192 k-points) to 80 s (24 atoms, 96 k-points) on 16 vCPUs, summing to 32 min.", "Our DFT code, PBEsol+U single point, 2 runs (12 atoms, spin-polarised): 16 s (54 k-points) and 43 s (240 k-points) on 4 vCPUs (Intel Xeon).", "Our DFT code, PBEsol+U relaxation (12 atoms, 54 k-points, spin-polarised, 6 steps): 27 s on 4 vCPUs (Intel Xeon).", "Our DFT code, PBEsol+U single point with band energies, 2 runs (12 atoms, 240 k-points, spin-polarised): 5 s (bands at 36 k-points) and 6 s (bands at 127 k-points) on 16 vCPUs (AMD EPYC).", "Our DFT code, PBEsol+U DFPT permittivity and Born charges with their ground state (12 atoms, 150 k-points, further k-points of its own for the field's response, spin-polarised): 19 s on 16 vCPUs (AMD EPYC).", "phonopy, phonon spectrum and thermal properties from given force constants (12 atoms): 3 s on 4 vCPUs (AMD EPYC).", "phonopy, phonon density of states from given force constants (12 atoms): 2 s on 4 vCPUs (AMD EPYC).", "phonopy, phonon dispersion from given force constants (12 atoms): 2 s on 4 vCPUs (AMD EPYC).", "Together these used 8.8 vCPU-hours."]}}